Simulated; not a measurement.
{"formula": "AgCrO3F", "space_group": "C2/m", "property": "phonon spectrum", "method": {"name": "harmonic phonons by finite displacements in r²SCAN+rVV10", "program": "Our DFT code for the forces and phonopy 4.13 for the interpolation, with our own scripts for the force constants and sums", "known_error": "In our tests of r²SCAN, 11 of 136 crystals with a measured structure had an imaginary mode, and in 7 crystals whose lowest mode was at 20i to 73i cm⁻¹, VASP's lay within 9 cm⁻¹ of it."}, "notes": ["The force constants are from frozen waves at 6 distinct wavevectors, on a superlattice that is at least 9 Å across.", "The LO–TO splitting is from Born charges and ε∞ found by perturbation theory in our DFT code with r²SCAN.", "The optical frequencies at Γ are without the shift of the longitudinal modes.", "The zone's boundary is listed only where a wave doubles the cell.", "The dispersion's lines are in the reciprocal axes of the conventional cell, and run from Γ up to the wave that doubles the primitive cell. A point with * is interpolated, which is least sure for the lowest branches, and can make a real mode imaginary. At ζ = 0 the longitudinal modes have their shift for that direction. On a superlattice under 10 Å across, a low mode with * can be off by half or more, as one was in our test of HfVGe.", "A negative frequency is an imaginary one.", "Wavevectors q are in the reciprocal axes of the conventional cell.", "The remaining notes are on the crystal's structure and ground state.", "The gap in r²SCAN+rVV10 is typically 20 to 30% too narrow, by our tests."], "caution": "Some of these results are doubtful; see the notes after them.", "values": {"has_imaginary_modes": true, "most_imaginary_frequency_cm-1": -48, "most_imaginary_at": "q = (1, 0, 1/2)", "highest_frequency_cm-1": 1016, "optical_frequencies_at_gamma_cm-1": [45, 59, 64, 78, 88, 96, 110, 123, 130, 137, 139, 147, 171, 176, 194, 266, 273, 285, 306, 347, 360, 363, 393, 397, 400, 661, 661, 923, 938, 955, 959, 975, 983], "highest_longitudinal_frequency_at_gamma_cm-1": 1013, "frequencies_at_zone_boundary_cm-1": {"q = (1, 0, 1/2)": [-48, 27, 37, 42, 48, 56, 68, 68, 102, 117, 123, 124, 136, 156, 161, 179, 180, 196, 277, 289, 305, 325, 332, 334, 375, 380, 386, 390, 682, 683, 931, 936, 956, 968, 987, 992], "q = (1, 0, 0)": [16, 32, 47, 55, 59, 67, 69, 74, 106, 112, 117, 133, 136, 140, 173, 175, 186, 205, 274, 283, 299, 310, 350, 354, 375, 379, 387, 388, 661, 663, 920, 935, 952, 953, 998, 1007], "q = (1/2, 1/2, 0)": [24, 34, 40, 51, 61, 70, 83, 84, 92, 110, 120, 132, 134, 147, 159, 179, 185, 188, 265, 278, 297, 304, 350, 357, 368, 376, 398, 400, 661, 662, 928, 936, 959, 960, 978, 1013], "q = (1/2, 1/2, 1/2)": [29, 43, 46, 51, 61, 61, 76, 81, 87, 99, 112, 117, 142, 145, 157, 159, 181, 193, 278, 288, 307, 317, 332, 340, 372, 378, 392, 401, 683, 691, 928, 934, 956, 967, 984, 991], "q = (0, 0, 1/2)": [31, 38, 48, 52, 53, 74, 80, 81, 84, 96, 116, 128, 130, 130, 147, 150, 179, 190, 278, 283, 310, 313, 325, 350, 365, 388, 396, 398, 680, 709, 931, 939, 956, 960, 975, 982]}, "dispersion_cm-1": {"(ζ, 0, 0)": {"ζ = 0": [0, 0, 0, 45, 59, 64, 88, 90, 96, 110, 128, 130, 137, 139, 147, 171, 176, 194, 266, 273, 285, 306, 347, 360, 363, 393, 397, 400, 661, 661, 938, 943, 955, 975, 983, 996], "ζ = 1/2*": [20, 24, 47, 50, 50, 63, 81, 83, 100, 110, 124, 135, 137, 138, 161, 175, 178, 201, 264, 282, 289, 310, 350, 356, 369, 389, 390, 394, 661, 662, 930, 936, 955, 961, 993, 1002], "ζ = 1": [16, 32, 47, 55, 59, 67, 69, 74, 106, 112, 117, 133, 136, 140, 173, 175, 186, 205, 274, 283, 299, 310, 350, 354, 375, 379, 387, 388, 661, 663, 920, 935, 952, 953, 998, 1007]}, "(0, ζ, 0)": {"ζ = 0": [0, 0, 0, 45, 64, 78, 79, 88, 96, 110, 123, 130, 137, 139, 150, 171, 176, 194, 266, 273, 287, 306, 347, 360, 363, 393, 400, 400, 661, 661, 923, 938, 955, 959, 983, 1013], "ζ = 5/12*": [-19, 30, 42, 47, 59, 73, 80, 85, 89, 112, 116, 137, 139, 139, 164, 173, 183, 191, 268, 276, 292, 305, 348, 359, 365, 381, 399, 401, 661, 662, 920, 937, 956, 966, 976, 1016], "ζ = 1/2*": [-18, 34, 47, 48, 59, 69, 77, 87, 88, 111, 117, 137, 139, 139, 168, 174, 187, 188, 269, 278, 295, 304, 348, 358, 366, 378, 398, 400, 661, 662, 920, 937, 955, 971, 972, 1016], "ζ = 1": [16, 32, 47, 55, 59, 67, 69, 74, 106, 112, 117, 133, 136, 140, 173, 175, 186, 205, 274, 283, 299, 310, 350, 354, 375, 379, 387, 388, 661, 663, 920, 935, 952, 953, 998, 1007]}, "(0, 0, ζ)": {"ζ = 0": [0, 0, 0, 45, 59, 64, 85, 88, 96, 110, 127, 130, 137, 139, 147, 174, 176, 194, 266, 273, 285, 306, 352, 360, 364, 393, 397, 400, 661, 704, 930, 938, 955, 960, 975, 983], "ζ = 1/4*": [21, 31, 45, 52, 58, 62, 83, 83, 91, 107, 114, 129, 133, 141, 143, 154, 179, 195, 272, 278, 297, 312, 337, 357, 364, 390, 397, 399, 671, 707, 929, 941, 954, 961, 975, 982], "ζ = 1/2": [31, 38, 48, 52, 53, 74, 80, 81, 84, 96, 116, 128, 130, 130, 147, 150, 179, 190, 278, 283, 310, 313, 325, 350, 365, 388, 396, 398, 680, 709, 931, 939, 956, 960, 975, 982]}}, "density_of_states": {"bin_width_cm-1": 100, "percent_of_modes": [24, 25, 7, 20, 1, 0, 5, 0, 0, 15, 1], "percent_imaginary": 0.6}, "mean_frequency_cm-1": null, "zero_point_energy_meV_per_atom": null, "vibrational_entropy_J_per_K_mol_atoms": null, "isochoric_heat_capacity_J_per_K_mol_atoms": null}, "structure": {"cell": {"a": 9.039, "b": 7.572, "c": 4.837, "beta": 96.43}, "sites": [["Ag", "4g", 0, 0.2346, 0], ["Cr", "4i", 0.2793, 0, 0.4132], ["O", "4i", 0.1066, 0, 0.281], ["O", "8j", 0.1391, 0.3258, 0.6843], ["F", "4i", 0.3018, 0, 0.779]], "relaxed_in": "r²SCAN+rVV10", "starting_structure": "a calculated one from the Open Quantum Materials Database"}, "ground_state": {"method": "r²SCAN+rVV10", "program": "our DFT code", "energy_above_hull_meV_per_atom": 31, "magnetic_order": "none"}, "notes_on_the_results": {"notes": ["There are imaginary modes at 1 of the 6 wavevectors that were calculated. The lowest calculated mode is 48i cm⁻¹ at q = (1, 0, 1/2). It has 53% of its kinetic energy on O, 32% on F and 15% on Cr. So the crystal would distort at 0 K, unless zero-point motion prevents it. Heat can make such a structure stable, which harmonic phonons can't show.", "The sums over the modes don't count as values, since they need every mode to be real. With every imaginary mode, which is 0.6% of all, taken as a real one of the same size, the sums over the zone give a mean frequency of 343 cm⁻¹, a zero-point energy of 63.9 meV per atom, and at 298 K an entropy of 28.2 and a heat capacity of 19.2 J/(K·mol of atoms). The lowest gap in the spectrum runs from 206 to 263 cm⁻¹."]}, "run_times": {"this_property": ["Our DFT code, r²SCAN+rVV10 single point (12 atoms, 192 k-points): 10 s on 4 vCPUs (AMD EPYC).", "Our DFT code, r²SCAN+rVV10 single point, 91 runs: from 7 s (12 atoms, 192 k-points) to 65 s (24 atoms, 96 k-points) on 16 vCPUs, summing to 36 min.", "Our DFT code, r²SCAN DFPT permittivity and Born charges with their ground state (12 atoms, 90 k-points, further k-points of its own for the field's response): 14 s on 16 vCPUs (AMD EPYC).", "phonopy, phonon spectrum and thermal properties from given force constants (12 atoms): 5 s on 4 vCPUs (AMD EPYC).", "phonopy, phonon density of states from given force constants (12 atoms): 3 s on 4 vCPUs (AMD EPYC).", "phonopy, phonon dispersion from given force constants (12 atoms): 2 s on 4 vCPUs (AMD EPYC).", "Together these used 9.8 vCPU-hours."]}}